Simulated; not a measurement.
{"formula": "SrCoCmSbO6", "space_group": "Cm", "property": "altermagnetism and spin splitting", "method": {"name": "r²SCAN+U (U = 2.3 eV on Co)", "program": "dft", "known_error": "Its classing of a given order agreed with a second analysis for all 137 antiferromagnets in our tests, so it is as sure as the calculated order and structure."}, "notes": ["These values belong to the calculated collinear order, which may well not be the real one, and another order would have others.", "The values leave out spin–orbit coupling.", "The remaining notes are on the crystal's structure and ground state.", "Nearly all the compounds of Cm from which the hull is built are copies of like elements' compounds, so a missing competing phase is likelier than usual.", "In our tests on oxides, the gap in r²SCAN with a U missed measured ones by 0.5 eV on average, and was about as often too wide as too narrow.", "r²SCAN+U can choose the wrong magnetic order, or give one to a crystal that really has none.", "With a U, an order of the d orbitals can distort a crystal far more than it really does."], "values": {"is_altermagnet": false, "largest_spin_moment_within_a_sphere_μB": 6.43}, "structure": {"cell": {"a": 9.778, "b": 5.597, "c": 5.653, "beta": 125.21}, "sites": [["Sr", "2a", 0, 0, 0], ["Co", "2a", 0.2495, 0, 0.741], ["Cm", "2a", 0.5011, 0, 0.4716], ["Sb", "2a", 0.7507, 0, 0.2431], ["O", "2a", 0.5121, 0, 0.8996], ["O", "2a", 0.9905, 0, 0.5613], ["O", "4b", 0.1961, 0.2644, 0.4408], ["O", "4b", 0.3015, 0.2429, 0.0641]], "relaxed_in": "r²SCAN+U (U = 2.3 eV on Co)", "starting_structure": "a guess, made by putting other elements into another crystal's structure, with its cell estimated from like compounds, by learned potentials and a fit to DFT's volumes"}, "ground_state": {"method": "r²SCAN+U", "program": "dft", "energy_above_hull_meV_per_atom": 8, "magnetic_order": "antiferromagnetic"}, "notes_on_the_results": {"notes": ["In the calculated order, spins are parallel out to 3.38 Å, and opposed in half of the Cm–Co pairs at 3.43 Å and in all at 3.56 Å. The real crystal's pattern can be another.", "It isn't an altermagnet, since a translation takes one spin's atoms to the other's, which makes the two spins' bands the same at every k-point. None of the orders that were searched is one.", "The remaining notes are on the crystal's structure and ground state.", "The crystal's relaxation began in space group F-43m with 10 atoms in the primitive cell, and didn't keep that symmetry."]}}